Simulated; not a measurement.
{"material": "amorphous Nb₅₉Ga₃₁La₁₀ oxide", "family": "optical oxide films and glasses", "design": {"base": "Nb", "second": "Ga", "second_percent": 31, "third": "La", "third_percent": 10, "fourth": null, "fourth_percent": 0}, "nominal_atomic_percent": {"Ga": 10.03, "La": 3.24, "Nb": 19.09, "O": 67.64}, "method": "One cell of this glass, which learned potentials quenched from the melt and DFT then relaxed. One cell's values scatter about the glass's. Springs kept the hot anions from pairing. So fast a quench leaves more disorder than a real glass has, and the composition may really crystallise or unmix. VASP then calculated the cells in r²SCAN+rVV10 at one k-point, without spin. A cell counts as relaxed if no force is over 0.15 eV/Å. A learned potential proposes how the ions follow a strain or a field, and directions in which it slides are pinned. That can leave one cell's modulus a fifth too high. The moduli are Voigt's averages, an upper bound. Neighbours are counted within 1.32 times the cation's usual distance to its three nearest anions, and their means are over the cations. The mean bond length averages each kind of bond's median. The formation energy is from the elements' crystals and molecules, whose runs had their own cutoff and k-meshes, with no correction. The electrons' responses are plain r²SCAN's. The spectrum is of independent electrons on a finer mesh, with the empty bands raised by HSE06's shift. Tauc's line is fitted where α is 30,000 to 200,000 per cm, and no gap is given where it ends well below the cells' lowest transitions. The index is at 633 nm, from ε∞ in a finite field, with that spectrum's dispersion.", "check_against_measurements": {"summary": "Against measurements on dense films and bulk glasses of oxides and oxynitrides, this method's mean error, and its root-mean-square error in a change, were: density 1% low and 5% (45 cases); Young's modulus 18% low and 21% (29 cases); index 1% high and 3% (34 cases); dielectric constant κ 3% low and 37% (76 cases); Tauc gap 13% low and 23% (31 cases, and 1 with no value). Over amorphous materials of all sorts, they were 1% high and 2% for 50 bond lengths, and 1% high and 13% for 53 coordination numbers. No formation energy or thermal conductivity was compared.", "properties": {"density": {"bar": "met", "least_change_taken_as_resolved": "12%"}, "Young's modulus": {"bar": "missed, with an error in a change of 21% (23% among films), against a bar of 11% and 64% for predicting no change", "least_change_taken_as_resolved": "26%"}, "refractive index": {"bar": "missed, with an error in a change of 4.1% among films, against a bar of 3.5% and 19% for predicting no change", "least_change_taken_as_resolved": "7%"}, "dielectric constant κ": {"bar": "missed, with an error in a change of 37% (45% among films), against a bar of 15% and 90% for predicting no change", "least_change_taken_as_resolved": "57%"}, "Tauc gap": {"bar": "missed, with an error in a change of 23%, against a bar of 9% and 39% for predicting no change", "least_change_taken_as_resolved": "26%"}, "mean bond length": {"bar": "missed, with an error in a change of 2.7% among films, against a bar of 2% and 22% for predicting no change", "least_change_taken_as_resolved": "4%"}, "mean coordination number": {"bar": "missed, with an error in a change of 13% (15% among films), against a bar of 10% and 69% for predicting no change", "least_change_taken_as_resolved": "17%"}}}, "atoms_in_the_cell": {"Ga": 10, "La": 3, "Nb": 19, "O": 67}, "density_g_per_cm3": 4.47, "youngs_modulus_gpa": 57.248, "mean_coordination": 5.438, "mean_bond_length_angstrom": 2.005, "formation_energy_ev_per_atom": -2.702, "static_dielectric_constant": 14.955, "refractive_index": 1.99, "tauc_gap_ev": 4.458, "bulk_modulus_gpa": 44.298, "shear_modulus_gpa": 22.282, "electronic_dielectric_constant": 3.795, "hse06_gap_between_levels_at_gamma_ev": 3.988, "failures": [], "structure_from_the_learned_potential": {"cubic_cell_side_angstrom": 11.509, "positions_angstrom": {"Ga": [[10.973, 10.983, 7.191], [9.929, 3.486, 3.27], [2.648, 3.353, 0.332], [10.567, 2.76, 5.975], [0.498, 8.001, 5.455], [10.368, 6.127, 1.219], [5.851, 1.623, 7.138], [2.042, 10.136, 5.35], [8.712, 10.201, 9.466], [9.216, 0.502, 0.339]], "La": [[5.399, 6.299, 5.432], [1.007, 2.358, 8.735], [8.639, 5.255, 9.121]], "Nb": [[9.01, 7.986, 3.734], [1.74, 5.004, 6.169], [8.823, 1.988, 8.473], [3.089, 1.363, 5.383], [7.046, 11.001, 2.604], [11.328, 9.091, 11.25], [4.73, 9.71, 7.098], [3.213, 4.685, 3.458], [5.776, 10.399, 11.294], [5.422, 7.281, 9.978], [10.447, 11.442, 3.651], [8.453, 5.044, 5.577], [2.113, 10.345, 9.473], [4.229, 4.511, 8.856], [4.393, 1.228, 9.71], [10.707, 3.464, 11.416], [8.059, 10.497, 6.089], [1.118, 0.506, 0.822], [6.372, 2.793, 4.005]], "O": [[0.469, 0.376, 2.561], [2.715, 1.985, 7.011], [10.621, 10.745, 0.511], [1.885, 8.61, 4.454], [0.134, 1.542, 11.182], [2.91, 9.765, 7.935], [1.038, 3.85, 11.053], [11.429, 7.578, 0.779], [0.633, 11.222, 8.71], [6.285, 1.368, 2.836], [5.449, 10.502, 1.7], [8.273, 8.838, 5.453], [1.61, 10.345, 0.068], [9.126, 6.965, 2.189], [0.529, 3.619, 6.694], [3.999, 6.298, 3.602], [3.767, 10.897, 5.724], [6.805, 4.107, 5.702], [7.246, 11.282, 4.611], [6.568, 10.13, 7.185], [7.006, 9.907, 9.969], [10.745, 4.365, 1.869], [5.126, 2.769, 8.427], [4.274, 5.781, 10.324], [4.984, 8.333, 8.52], [1.077, 8.764, 9.828], [9.938, 5.274, 11.134], [7.779, 6.426, 4.455], [10.264, 9.614, 3.409], [5.243, 8.482, 11.387], [7.621, 1.104, 7.261], [2.503, 0.861, 9.828], [4.109, 10.642, 10.272], [7.661, 9.264, 2.934], [5.241, 1.819, 5.438], [4.777, 8.464, 5.828], [9.14, 3.424, 7.054], [8.997, 0.374, 2.616], [10.556, 2.032, 4.256], [9.805, 8.917, 10.231], [5.707, 0.903, 10.93], [9.044, 0.525, 9.895], [2.923, 4.53, 1.644], [2.536, 1.649, 1.065], [2.957, 2.687, 4.12], [8.095, 3.43, 3.512], [7.613, 11.133, 0.694], [10.468, 7.378, 4.716], [5.194, 4.0, 3.393], [4.887, 0.319, 8.074], [3.577, 4.852, 5.751], [1.471, 5.006, 4.292], [1.493, 0.369, 5.002], [0.486, 9.658, 6.41], [1.115, 6.662, 6.593], [8.582, 6.119, 7.042], [7.691, 3.099, 9.297], [9.898, 11.276, 5.502], [9.304, 10.297, 7.749], [10.287, 3.19, 9.56], [3.775, 3.087, 10.396], [7.132, 6.694, 10.035], [10.133, 4.502, 4.859], [10.655, 1.391, 7.395], [2.519, 4.561, 8.184], [9.455, 2.295, 0.704], [5.363, 5.59, 7.932]]}}, "structure_relaxed_by_dft": {"cubic_cell_side_angstrom": 11.364, "positions_angstrom": {"Ga": [[10.837, 10.904, 7.086], [9.638, 3.227, 2.982], [2.724, 3.413, 0.439], [10.434, 2.723, 5.787], [0.395, 7.775, 5.491], [10.348, 6.115, 1.219], [5.828, 1.974, 6.794], [1.945, 9.916, 5.579], [8.68, 10.086, 9.45], [9.183, 0.51, 0.531]], "La": [[5.438, 6.621, 5.727], [0.987, 2.359, 8.655], [8.695, 5.291, 8.862]], "Nb": [[8.768, 7.66, 3.791], [1.73, 4.972, 6.11], [8.699, 1.949, 8.427], [2.79, 1.386, 5.35], [6.999, 10.741, 2.561], [11.349, 8.973, 11.12], [4.749, 9.832, 6.935], [3.27, 4.877, 3.5], [5.742, 10.202, 11.077], [5.375, 7.166, 9.616], [10.468, 11.158, 3.665], [8.144, 4.625, 5.412], [2.171, 10.212, 9.255], [4.097, 4.477, 8.84], [4.392, 1.232, 9.44], [10.662, 3.485, 11.334], [7.935, 10.388, 6.051], [1.222, 0.499, 0.824], [6.097, 2.539, 3.796]], "O": [[0.668, 0.218, 2.571], [2.701, 1.881, 7.068], [10.633, 10.62, 0.526], [1.892, 8.374, 4.643], [0.146, 1.577, 11.131], [2.817, 9.666, 7.586], [1.102, 3.875, 10.971], [0.127, 7.506, 0.839], [0.676, 11.152, 8.583], [6.164, 1.241, 2.519], [5.417, 10.194, 1.606], [8.092, 8.684, 5.482], [1.744, 10.216, 0.018], [9.043, 6.93, 2.113], [0.609, 3.471, 6.463], [4.278, 6.34, 3.644], [3.589, 10.876, 5.541], [6.605, 3.465, 5.717], [7.104, 11.213, 4.55], [6.592, 10.086, 7.318], [6.997, 9.574, 9.853], [10.67, 4.366, 1.859], [5.056, 2.831, 8.276], [4.191, 5.777, 10.25], [4.904, 8.158, 8.035], [1.199, 8.629, 9.642], [9.92, 5.287, 10.959], [7.548, 6.17, 4.307], [10.189, 9.373, 3.509], [5.008, 8.38, 10.992], [7.522, 1.19, 7.156], [2.534, 0.874, 9.787], [4.166, 10.481, 9.787], [7.55, 9.033, 2.974], [4.908, 1.712, 5.177], [5.092, 8.852, 5.468], [9.069, 3.495, 6.94], [8.957, 0.178, 2.567], [10.371, 1.911, 4.096], [9.812, 8.78, 10.122], [5.68, 0.837, 10.681], [8.934, 0.582, 9.905], [2.885, 4.678, 1.692], [2.583, 1.703, 1.14], [2.629, 2.88, 4.292], [7.831, 3.381, 3.507], [7.569, 10.883, 0.645], [10.232, 7.102, 4.764], [4.953, 3.764, 3.193], [4.893, 0.479, 7.721], [3.61, 4.99, 5.776], [1.509, 5.327, 4.273], [1.135, 0.29, 5.196], [0.307, 9.387, 6.474], [0.883, 6.46, 6.748], [7.822, 5.835, 6.8], [7.621, 3.19, 9.148], [9.733, 11.132, 5.46], [9.174, 10.281, 7.718], [10.162, 3.177, 9.494], [3.817, 3.083, 10.324], [7.09, 6.639, 9.817], [9.87, 4.332, 4.675], [10.458, 1.446, 7.329], [2.389, 4.498, 8.161], [9.451, 2.324, 1.062], [5.275, 5.595, 7.97]]}}, "run_times": ["melt and quench on the learned potential PET-MAD-S 1.6 (with VASP's single points, to correct its pressure), 6 runs (98 to 99 atoms): 7,814 to 10,681 s each on 4 vCPUs (AMD EPYC).", "r²SCAN+rVV10 relaxation in VASP, 6 runs (98 to 99 atoms): 792 to 5,470 s each on 16 vCPUs (AMD EPYC, Intel Xeon).", "r²SCAN response to a field in VASP, 4 runs (99 atoms): 2,125 to 4,527 s each on 16 vCPUs (AMD EPYC, Intel Xeon).", "r²SCAN response to a field in VASP (again, by damped steps, as the Born charges had missed their sum rule), 2 runs (99 atoms): 5,686 to 6,095 s each on 16 vCPUs (AMD EPYC).", "r²SCAN+rVV10 force constants in VASP, 4 runs (99 atoms): 1,266 to 1,693 s each on 16 vCPUs (AMD EPYC, Intel Xeon).", "r²SCAN+rVV10 elastic constants in VASP, 5 runs (99 atoms): 2,176 to 3,264 s each on 16 vCPUs (AMD EPYC, Intel Xeon).", "HSE06 levels in VASP, 4 runs (99 atoms): 354 to 417 s each on 16 vCPUs (AMD EPYC, Intel Xeon).", "r²SCAN optical spectrum in VASP, 4 runs (99 atoms): 974 to 1,708 s each on 16 vCPUs (AMD EPYC).", "r²SCAN+rVV10 elastic constants in VASP, with no result: 2,952 s on 16 vCPUs (Intel Xeon)."]}